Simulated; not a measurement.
{"formula": "IrNb15S32", "space_group": "P1", "property": "magnetic ground state among collinear orders", "method": {"name": "r²SCAN+rVV10", "program": "dft", "known_error": "On metals with no moment on V to Ni or in an f shell in our tests, it told rightly whether a magnet has a net moment or is an antiferromagnet in 4 of 7, gave moments to 7 of 18 that have no magnetic order, and made weak magnets' moments several times too large. Its competing phases and elements may have used any of our builds. Put on one zero, their energies agreed within 0.13 meV per atom in nine of ten, but about one magnetic run in fifty ended in another state."}, "notes": ["The moments are spins alone, and a site's is that within a sphere whose radius is about 0.4 of its atom's shortest bond.", "A label such as Nb3 counts that element's sites, in the structure's order.", "The values with spin–orbit coupling rest on a further run, with no atom moved and the spins started along c. All the others leave it out.", "r²SCAN+rVV10 can give a metal moments that are too large, or that the real one lacks, and can choose the wrong order."], "caution": "Some of these results are doubtful; see the notes after them.", "structure": {"cell": {"a": 8.983, "b": 8.964, "c": 13.223, "alpha": 106.37, "beta": 107.17, "gamma": 98.42}, "sites": [["Ir", "1a", -0.0047, -0.0038, -0.0011], ["Nb", "1a", 0.1012, 0.8811, 0.5002], ["Nb", "1a", 0.0913, 0.4199, 0.9983], ["Nb", "1a", 0.2189, 0.7833, 0.9974], ["Nb", "1a", 0.2338, 0.2902, 0.5008], ["Nb", "1a", 0.323, 0.1289, 0.9952], ["Nb", "1a", 0.3348, 0.6398, 0.4983], ["Nb", "1a", 0.4606, 0.9868, 0.4968], ["Nb", "1a", 0.4842, 0.4874, 1.0009], ["Nb", "1a", 0.616, 0.8602, 0.0024], ["Nb", "1a", 0.6179, 0.4131, 0.502], ["Nb", "1a", 0.7118, 0.2563, 0.0052], ["Nb", "1a", 0.7417, 0.7592, 0.5], ["Nb", "1a", 0.8451, 0.109, 0.4986], ["Nb", "1a", 0.8561, 0.6493, 0.9969], ["Nb", "1a", 0.975, 0.5184, 0.499], ["S", "1a", 0.0035, 0.7862, 0.6332], ["S", "1a", 0.0676, 0.116, 0.8732], ["S", "1a", 0.0738, 0.6133, 0.3654], ["S", "1a", 0.122, 0.1585, 0.623], ["S", "1a", 0.1278, 0.6715, 0.1329], ["S", "1a", 0.2056, 0.9966, 0.3768], ["S", "1a", 0.2096, 0.4948, 0.8763], ["S", "1a", 0.248, 0.5414, 0.6337], ["S", "1a", 0.2544, 0.0384, 0.1368], ["S", "1a", 0.333, 0.3716, 0.3709], ["S", "1a", 0.3377, 0.8682, 0.8758], ["S", "1a", 0.3662, 0.4079, 0.125], ["S", "1a", 0.3713, 0.9102, 0.634], ["S", "1a", 0.4492, 0.2253, 0.8676], ["S", "1a", 0.4549, 0.7363, 0.3711], ["S", "1a", 0.4953, 0.2798, 0.6172], ["S", "1a", 0.4981, 0.7759, 0.1224], ["S", "1a", 0.5748, 0.605, 0.8677], ["S", "1a", 0.5826, 0.1198, 0.3818], ["S", "1a", 0.6172, 0.1496, 0.1231], ["S", "1a", 0.6219, 0.6632, 0.6272], ["S", "1a", 0.7057, 0.4888, 0.3638], ["S", "1a", 0.7252, 0.992, 0.8856], ["S", "1a", 0.7443, 0.028, 0.6281], ["S", "1a", 0.7577, 0.532, 0.1277], ["S", "1a", 0.8232, 0.3676, 0.8725], ["S", "1a", 0.829, 0.8581, 0.3644], ["S", "1a", 0.8726, 0.4038, 0.6241], ["S", "1a", 0.8882, 0.9157, 0.1306], ["S", "1a", 0.9539, 0.7367, 0.863], ["S", "1a", 0.9555, 0.2415, 0.377], ["S", "1a", 0.9971, 0.2616, 0.1085]], "relaxed_in": "r²SCAN+rVV10", "starting_structure": "a calculated one from the Materials Project"}, "values": {"magnetic_order": "antiferromagnetic", "kind_of_order_is_decided_in_this_method": false, "net_moment_μB_per_formula_unit": 0.0, "site_moments_μB": {"Nb3": [0.11, -0.11], "Nb8": [0.31, -0.31], "Nb11": [0.24, -0.24], "Nb14": [0.16, -0.16]}, "with_spin_orbit": {"sizes_of_spin_moments_μB": {"Nb": {"from": 0.0, "to": 0.31}}}, "without_it_on_the_same_k_points": {"sizes_of_spin_moments_μB": {"Nb": {"from": 0.0, "to": 0.31}}}, "list_of_orders": [{"order": "the ground state's order (spins opposed in all of the Nb14–Nb8 pairs at 6.01 Å, none of the Nb11–Nb8 pairs at 6.89 Å, all at 6.95 Å and all of the Nb14–Nb8 pairs at 12.19 Å)", "energy_meV_per_magnetic_atom": -3.4}, {"order": "spins opposed in all of the Nb14–Nb8 pairs at 6.01 Å, none of the Nb11–Nb8 pairs at 6.89 Å, all at 6.95 Å and none of the Nb14–Nb8 pairs at 12.19 Å", "energy_meV_per_magnetic_atom": -3.4}, {"order": "spins opposed in all of the Nb11–Nb8 pairs at 6.89 Å and all at 6.95 Å (0.3 μB on only 2/3 of the Nb)", "energy_meV_per_magnetic_atom": -2.6}, {"order": "parallel spins (0.2 μB on only 2/3 of the Nb)", "energy_meV_per_magnetic_atom": 0}]}, "ground_state": {"method": "r²SCAN+rVV10", "program": "dft", "energy_above_hull_meV_per_atom": 43}, "notes_on_the_results": {"notes": ["By their coarse meshes of k-points, the list's energies can be several meV off.", "The magnetic order is undecided, since the lowest states are too close to rank with confidence. One of them has a net moment of 1.0 μB per formula unit, and the values are for another. Spins are parallel out to 5.75 Å, and opposed in all of the Nb14–Nb8 pairs at 6.02 Å and in none of the Nb11–Nb8 pairs at 6.88 Å. The spins form (1 0 −1) layers 1.3 to 5.2 Å apart, three up and three down.", "This is the lowest state found from 17 collinear starts. The list's distances and energies, per magnetic atom, are from rougher runs with fewer k-points, on the structure relaxed from parallel spins. With the two compared states relaxed and with the full k-points, this state lies 3.1 meV per magnetic atom below parallel spins. The list leaves out further states, from −0.8 up. The atoms that count as magnetic here are 1/5 of the Nb."]}}